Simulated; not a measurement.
{"formula": "Sc4ZrO", "space_group": "C2/c", "property": "phonon-limited electrical resistivity", "method": {"name": "An attempt at harmonic phonons and their coupling to each spin's electrons by linear response in PBEsol, without spin–orbit coupling", "program": "dft", "known_error": "It leaves out magnons and disorder of the spins, and in our tests it gave 0.24 to 0.79 times the measured resistivities of seven magnets that are ordered at 300 K, and Fe's current a polarisation of 21%, against 77% measured in a film (arXiv:2412.20531)."}, "notes": ["It's in PBEsol since we don't run r²SCAN's linear response on magnets."], "caution": "The crystal's structure or ground state is in some doubt; see the notes after the results.", "values": {"resistivity_300K_microohm_cm": null}, "structure": {"cell": {"a": 14.348, "b": 5.662, "c": 6.083, "beta": 105.02}, "sites": [["Sc", "8f", 0.1001, 0.0929, 0.9423], ["Sc", "8f", 0.2025, 0.4362, 0.6631], ["Zr", "4e", 0, 0.4018, 0.25], ["O", "4c", 0.25, 0.25, 0]], "relaxed_in": "r²SCAN", "starting_structure": "a calculated one from the Alexandria database"}, "ground_state": {"method": "r²SCAN", "program": "dft", "energy_above_hull_meV_per_atom": 25, "magnetic_order": "antiferromagnetic", "kind_of_order_is_decided_in_this_method": false}, "notes_on_the_results": {"notes": ["No value is given. PBEsol loses its moments, so the response would be of another state than the ground state's. Either state may be the real one.", "The remaining notes are on the crystal's structure and ground state.", "The magnetic order is undecided, since the lowest states are too close to rank with confidence. DFT often gives a metal weak moments that the real one lacks, so this one's may not be real."]}, "run_times": {"this_property": ["PBEsol single point (24 atoms, 24 k-points, spin-polarised): 32 s on 4 vCPUs (AMD EPYC).", "PBEsol single point, 2 runs (24 atoms, 210 k-points): 19 s and 46 s (spin-polarised) on 16 vCPUs (AMD EPYC).", "PBEsol relaxation (24 atoms, 80 k-points, 6 steps): 25 s on 16 vCPUs (AMD EPYC).", "Together these used 26 vCPU-minutes."]}}